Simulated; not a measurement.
{"material": "amorphous SiO₂/largely crystalline HfO₂ with an oxide layer of 50% Eu and 50% La", "family": "dipole layers between amorphous silica and largely crystalline hafnia", "design": {"dopant": "La", "codopant": "Eu", "share": 50}, "added_cations_1e14_per_cm2": {"Eu": 3.63, "La": 3.63}, "method": "Learned potentials made this structure. NEP89 quenched the two films, and PET-MAD relaxed them, and then, with every mass set to 25 u, melted the middle of the stack at 5000 K, held it at 3200 K for 4.5 ps, cooled it to 1400 K in 9 ps and then to 100 K, and relaxed it. r²SCAN in VASP at 420 eV (PAW, Γ point, dipole correction) then relaxed it for up to 12 steps, towards 0.12 eV/Å. Atoms tagged 0 stayed where the potentials put them, and those tagged 2 moved as one body. A threshold shift is the vacuum step of a blank, which is the same stack with a layer of HfO₂, less this stack's. The learned potential is poor for open 4f shells, so it melted Y in place of Eu, and only the DFT relaxation tells the two apart. There Eu is trivalent, with its 4f electrons held in the core, so their levels are left out of the gap. Our DFT code has no PAW file of Eu, Gd or Yb with 4f in the core, so VASP calculated these cells. The undoped ones are our DFT code's.", "check_against_measurements": "This method missed its check: for six elements, differences between mean shifts were 0.32 V off, where 0.25 was allowed and predicting no change gives 0.44. That supports a large change's direction, and not its size. The other quantities are unchecked. No measured shift was compared for Eu.", "limits": "There is no silicon channel, gate metal or fixed charge, and the layer was put at the interface by hand. The potentials have no explicit long-range electrostatics. PET-MAD's energies favour large dipoles more than r²SCAN's do, so it probably exaggerates differences between layers. The slab's free faces can set its gap. The melt's height is fixed by an assumed volume for each oxide, which the added thickness mostly repeats.", "note": "This is one small glass. Its step scatters from glass to glass by 0.6 to 1.2 V, depending on the layer, so only the mean of many is a prediction. A state's shares are of its weight inside VASP's PAW spheres, and another division would give other shares.", "zero_of_the_shifts": "The blank only adds HfO₂ to HfO₂, which should shift nothing, yet its vacuum step lies 0.26 ± 0.05 V from that of the stack with no layer, for an unknown cause. So the zero of these shifts is unsure by about that much, and those from the blank were mostly more negative than the measured ones.", "threshold_shift_of_all_cells_V": {"mean": -0.536, "standard_error": 0.068, "cells": 127, "mean_from_the_stack_with_no_layer": -0.275}, "r2SCAN": {"vacuum_step_hafnia_less_silica_eV": -1.808, "slab_gap_eV": 3.749, "highest_filled_state_shares": {"Si": 0.01, "O": 0.94, "Hf": 0.0, "Eu": 0.05, "La": 0.0}, "lowest_empty_state_shares": {"Si": 0.0, "O": 0.15, "Hf": 0.85, "Eu": 0.0, "La": 0.01}, "threshold_shift_V": 0.847, "largest_force_left_eV_per_angstrom": 0.203, "dopants": {"Eu": {"effective_coordination_number": 5.09, "oxygen_bond_angstrom": 2.258, "share_of_its_oxygens_on_Si": 0.56, "share_of_its_oxygens_on_Hf": 0.39}, "La": {"effective_coordination_number": 6.13, "oxygen_bond_angstrom": 2.46, "share_of_its_oxygens_on_Si": 0.2, "share_of_its_oxygens_on_Hf": 0.8}}, "Si_O_Si_bridges": 42, "oxygens_on_one_Si": 11, "O_O_bonds": 0}, "structure_from_the_learned_potentials": {"cell_angstrom": [10.5, 10.5, 29.0], "elements": "Si O Si O O Si Si O Si O O O O Si O Si O O O O Si O Si O O Si Si Si O O O O Si O O Si O O O Si O O O Si O Si O O O O O O O Si Si O O O O O O O Si Si Si O Si O O Si O O Hf Hf Hf Hf Hf O O O Hf Hf O Hf Hf O O O O O O Hf O O O O O O Hf Hf O Hf O O O O O O Hf O O O Hf O Hf O Hf Hf O O O O O Hf O Hf O O O O O Hf Hf O Hf Hf O O O O O O O O O Eu O Eu O O La O Eu La O La O O O O O Eu La O", "tags": "11110010100100000000010111100001010100101010001010110011000111111111001122212222211122112112121211111212111212122212112122121212122112212111212211111111111111111111", "positions_angstrom": [[7.064, 4.778, 8.897], [0.775, 7.938, 20.126], [1.731, 0.897, 11.852], [1.589, 10.11, 12.789], [0.617, 8.298, 5.568], [5.634, 7.336, 8.249], [5.341, 4.459, 12.958], [6.863, 6.361, 8.698], [10.194, 7.758, 10.957], [8.092, 10.269, 7.644], [0.619, 5.64, 5.704], [5.056, 7.932, 9.624], [3.835, 1.949, 5.078], [0.667, 4.243, 6.534], [4.625, 6.351, 7.423], [8.202, 0.136, 6.05], [4.425, 3.103, 7.319], [7.179, 9.641, 5.238], [0.771, 4.534, 8.132], [8.822, 2.155, 8.278], [4.677, 1.736, 8.158], [5.654, 4.183, 9.413], [8.435, 2.931, 6.912], [2.702, 8.922, 9.431], [6.79, 4.71, 12.341], [2.887, 5.501, 11.411], [4.944, 3.168, 10.432], [1.352, 7.004, 6.164], [7.817, 1.752, 5.927], [5.42, 7.312, 5.076], [9.778, 3.491, 6.212], [8.062, 0.295, 10.12], [3.579, 0.453, 5.721], [4.053, 4.437, 19.371], [2.006, 3.444, 6.101], [3.814, 8.418, 10.521], [9.753, 10.49, 5.57], [1.272, 7.04, 7.797], [4.229, 4.376, 11.504], [5.799, 8.831, 5.643], [4.032, 9.43, 11.73], [2.869, 7.014, 5.615], [3.11, 1.654, 12.302], [7.788, 0.97, 8.693], [6.238, 1.427, 8.482], [0.658, 9.84, 6.066], [8.15, 4.532, 10.066], [2.009, 0.063, 5.511], [10.326, 6.458, 9.928], [0.725, 9.852, 7.675], [8.712, 8.339, 11.336], [9.239, 0.243, 12.422], [3.978, 0.544, 7.299], [3.627, 3.347, 5.924], [9.544, 1.779, 12.785], [1.531, 0.624, 10.212], [5.976, 8.555, 7.236], [4.214, 4.76, 5.325], [7.401, 4.099, 7.435], [9.299, 5.236, 12.467], [1.316, 7.413, 14.993], [3.986, 2.158, 9.58], [8.253, 4.336, 11.689], [1.004, 5.905, 8.971], [8.174, 9.898, 11.501], [2.102, 5.05, 12.726], [1.306, 9.784, 9.26], [8.596, 2.764, 11.929], [4.566, 9.791, 5.16], [4.319, 6.324, 5.82], [0.631, 2.026, 12.443], [2.247, 5.412, 9.937], [6.776, 4.455, 22.392], [9.363, 2.702, 23.49], [4.113, 9.704, 23.483], [2.609, 4.414, 17.958], [9.365, 9.701, 23.488], [8.216, 0.955, 23.916], [5.366, 6.202, 21.907], [2.645, 6.204, 22.103], [1.529, 4.455, 22.394], [5.073, 6.216, 19.81], [3.344, 2.943, 16.763], [0.13, 2.732, 19.851], [9.362, 6.2, 23.49], [5.407, 4.457, 23.867], [1.255, 10.031, 18.105], [3.868, 1.568, 19.129], [0.156, 7.957, 23.856], [8.827, 9.356, 18.813], [6.779, 9.881, 12.238], [1.529, 7.955, 22.387], [4.089, 8.268, 15.235], [8.215, 4.455, 23.918], [6.44, 1.012, 20.257], [0.156, 4.45, 23.864], [6.763, 2.644, 18.249], [6.326, 9.897, 18.022], [7.394, 7.975, 18.313], [2.481, 1.162, 17.507], [9.343, 1.162, 19.761], [6.778, 7.95, 22.388], [6.65, 4.571, 16.293], [2.642, 2.707, 22.106], [1.04, 2.731, 18.023], [6.229, 6.196, 18.187], [6.671, 8.016, 16.362], [0.118, 2.697, 21.908], [5.364, 2.748, 19.764], [7.897, 6.2, 22.096], [6.458, 7.904, 20.158], [5.363, 2.713, 21.907], [6.779, 0.954, 22.388], [2.642, 9.705, 22.095], [0.124, 9.858, 19.714], [5.405, 0.956, 23.855], [10.273, 2.511, 16.099], [7.804, 0.764, 18.56], [8.216, 7.947, 23.916], [1.331, 4.434, 20.254], [7.892, 2.706, 22.102], [2.966, 7.958, 23.913], [9.032, 3.857, 16.891], [4.113, 2.706, 23.493], [1.326, 0.976, 20.324], [1.527, 0.954, 22.389], [3.747, 10.071, 17.234], [2.966, 0.953, 23.914], [3.811, 7.612, 19.25], [0.115, 9.706, 21.903], [5.406, 7.955, 23.859], [5.326, 9.558, 16.091], [7.717, 4.618, 18.179], [2.965, 4.458, 23.924], [4.114, 6.205, 23.492], [0.005, 6.022, 19.677], [5.365, 9.7, 21.9], [8.672, 1.217, 16.852], [0.176, 8.978, 10.021], [6.529, 4.488, 20.209], [0.122, 6.2, 21.909], [1.142, 5.889, 18.076], [0.156, 0.95, 23.862], [7.889, 9.702, 22.106], [8.802, 6.512, 18.564], [2.47, 8.326, 13.34], [0.626, 7.445, 12.243], [5.341, 6.232, 15.831], [5.166, 3.104, 13.83], [3.485, 5.791, 16.862], [2.19, 7.847, 17.035], [9.293, 4.225, 19.598], [0.325, 5.791, 13.812], [2.662, 2.952, 14.305], [1.472, 1.336, 15.762], [6.98, 2.534, 15.502], [5.865, 2.318, 11.367], [0.777, 3.987, 15.126], [5.617, 0.558, 14.891], [9.226, 2.137, 14.358], [3.374, 7.071, 11.469], [5.182, 0.687, 12.583], [4.524, 9.794, 19.695], [4.785, 5.687, 13.79]]}, "structure_after_r2SCAN": {"cell_angstrom": [10.5, 10.5, 29.0], "elements": "Si O Si O O Si Si O Si O O O O Si O Si O O O O Si O Si O O Si Si Si O O O O Si O O Si O O O Si O O O Si O Si O O O O O O O Si Si O O O O O O O Si Si Si O Si O O Si O O Hf Hf Hf Hf Hf O O O Hf Hf O Hf Hf O O O O O O Hf O O O O O O Hf Hf O Hf O O O O O O Hf O O O Hf O Hf O Hf Hf O O O O O Hf O Hf O O O O O Hf Hf O Hf Hf O O O O O O O O O Eu O Eu O O La O Eu La O La O O O O O Eu La O", "tags": "11110010100100000000010111100001010100101010001010110011000111111111001122212222211122112112121211111212111212122212112122121212122112212111212211111111111111111111", "positions_angstrom": [[7.025, 4.776, 8.871], [0.34, 8.229, 19.883], [1.61, 1.032, 11.707], [1.468, 10.266, 12.669], [0.617, 8.298, 5.568], [5.634, 7.336, 8.249], [5.176, 4.742, 12.827], [6.863, 6.361, 8.698], [10.083, 7.785, 10.867], [8.092, 10.269, 7.644], [0.619, 5.64, 5.704], [5.033, 7.95, 9.604], [3.835, 1.949, 5.078], [0.667, 4.243, 6.534], [4.625, 6.351, 7.423], [8.202, 0.136, 6.05], [4.425, 3.103, 7.319], [7.179, 9.641, 5.238], [0.771, 4.534, 8.132], [8.822, 2.155, 8.278], [4.677, 1.736, 8.158], [5.605, 4.202, 9.385], [8.435, 2.931, 6.912], [2.671, 8.971, 9.319], [6.682, 4.76, 12.303], [2.747, 5.589, 11.398], [4.844, 3.238, 10.414], [1.352, 7.004, 6.164], [7.817, 1.752, 5.927], [5.42, 7.312, 5.076], [9.778, 3.491, 6.212], [8.031, 0.31, 10.125], [3.579, 0.453, 5.721], [3.631, 4.719, 18.964], [2.006, 3.444, 6.101], [3.745, 8.447, 10.416], [9.753, 10.49, 5.57], [1.272, 7.04, 7.797], [4.11, 4.508, 11.407], [5.799, 8.831, 5.643], [3.91, 9.494, 11.598], [2.869, 7.014, 5.615], [2.965, 1.818, 12.157], [7.788, 0.97, 8.693], [6.238, 1.427, 8.482], [0.658, 9.84, 6.066], [8.1, 4.524, 10.036], [2.009, 0.063, 5.511], [10.168, 6.508, 9.815], [0.725, 9.852, 7.675], [8.618, 8.37, 11.272], [9.126, 0.265, 12.453], [3.978, 0.544, 7.299], [3.627, 3.347, 5.924], [9.414, 1.831, 12.683], [1.457, 0.711, 10.087], [5.976, 8.555, 7.236], [4.214, 4.76, 5.325], [7.401, 4.099, 7.435], [9.185, 5.177, 12.456], [1.023, 7.686, 14.896], [3.961, 2.156, 9.57], [8.127, 4.326, 11.646], [0.901, 5.923, 8.946], [8.088, 9.914, 11.499], [2.015, 5.174, 12.762], [1.271, 9.82, 9.221], [8.387, 2.733, 11.834], [4.566, 9.791, 5.16], [4.319, 6.324, 5.82], [0.465, 2.135, 12.251], [2.065, 5.417, 9.973], [6.282, 4.758, 22.129], [8.869, 3.005, 23.228], [3.619, 10.007, 23.22], [2.218, 4.677, 17.475], [8.871, 10.004, 23.225], [7.722, 1.258, 23.653], [4.873, 6.506, 21.644], [2.151, 6.507, 21.84], [1.035, 4.758, 22.131], [4.668, 6.455, 19.523], [3.073, 3.072, 16.559], [-0.277, 3.03, 19.616], [8.868, 6.504, 23.227], [4.913, 4.761, 23.604], [0.884, 10.281, 17.922], [3.466, 1.803, 18.958], [-0.337, 8.26, 23.594], [8.42, 9.658, 18.601], [6.68, 9.882, 12.209], [1.036, 8.258, 22.124], [3.835, 8.587, 15.041], [7.721, 4.758, 23.655], [6.017, 1.334, 20.012], [-0.338, 4.753, 23.601], [6.377, 2.952, 18.004], [5.949, 10.18, 17.84], [7.029, 8.251, 18.119], [2.136, 1.383, 17.352], [8.929, 1.464, 19.534], [6.284, 8.253, 22.125], [6.412, 4.882, 16.044], [2.148, 3.01, 21.844], [0.703, 2.949, 17.828], [5.868, 6.47, 17.943], [6.393, 8.343, 16.178], [-0.376, 3.0, 21.645], [4.932, 3.051, 19.489], [7.403, 6.504, 21.834], [6.02, 8.175, 19.922], [4.87, 3.016, 21.644], [6.286, 1.258, 22.126], [2.148, 10.008, 21.832], [-0.305, 10.154, 19.484], [4.912, 1.259, 23.592], [10.014, 2.72, 16.001], [7.401, 1.071, 18.356], [7.722, 8.251, 23.653], [0.855, 4.722, 20.058], [7.398, 3.009, 21.839], [2.472, 8.261, 23.651], [8.714, 4.108, 16.638], [3.619, 3.009, 23.23], [0.882, 1.274, 20.083], [1.033, 1.257, 22.126], [3.402, 10.336, 17.028], [2.472, 1.256, 23.651], [3.44, 7.859, 18.908], [-0.379, 10.009, 21.64], [4.913, 8.258, 23.596], [5.036, 9.862, 15.946], [7.368, 4.899, 17.902], [2.472, 4.761, 23.661], [3.62, 6.508, 23.23], [-0.379, 6.299, 19.419], [4.871, 10.003, 21.637], [8.341, 1.502, 16.688], [0.163, 9.024, 10.028], [6.058, 4.782, 19.977], [-0.372, 6.503, 21.647], [0.801, 6.167, 17.858], [-0.338, 1.253, 23.599], [7.395, 10.005, 21.843], [8.435, 6.802, 18.313], [2.325, 8.425, 13.213], [0.497, 7.435, 12.147], [5.067, 6.547, 15.543], [4.843, 3.533, 13.846], [3.104, 6.014, 16.423], [1.853, 8.164, 16.89], [8.893, 4.505, 19.307], [0.121, 5.922, 13.862], [2.454, 3.038, 14.179], [1.147, 1.502, 15.602], [6.797, 2.855, 15.232], [5.732, 2.449, 11.433], [0.721, 4.221, 15.288], [5.391, 0.861, 14.779], [9.135, 2.326, 14.218], [3.227, 7.146, 11.337], [5.024, 0.698, 12.491], [4.138, 10.052, 19.454], [4.708, 6.145, 13.402]]}, "run_times": ["melt and quench of 2 cells with the learned potential PET-MAD, 64 runs (164 atoms): 2,066 to 4,894 s each on 4 vCPUs (AMD EPYC, Intel Xeon).", "r²SCAN relaxation in VASP, 127 runs (164 atoms): 2,316 to 6,812 s each on 16 vCPUs (AMD EPYC, Intel Xeon).", "HSE06 single point in VASP, 4 runs (164 atoms): 1,960 to 2,099 s each on 16 vCPUs (AMD EPYC)."]}